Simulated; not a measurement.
{"material": "amorphous SiO₂/largely crystalline HfO₂ with an oxide layer of 75% Ta and 25% Mo", "family": "dipole layers between amorphous silica and largely crystalline hafnia", "design": {"dopant": "Mo", "codopant": "Ta", "share": 75}, "added_cations_1e14_per_cm2": {"Mo": 1.81, "Ta": 5.44}, "method": "Learned potentials made this structure. NEP89 quenched the two films, and PET-MAD relaxed them, and then, with every mass set to 25 u, melted the middle of the stack at 5000 K, held it at 3200 K for 4.5 ps, cooled it to 1400 K in 9 ps and then to 100 K, and relaxed it. r²SCAN at 500 eV (PAW, Γ point, dipole correction) then relaxed it for up to 12 steps, towards 0.12 eV/Å. Atoms tagged 0 stayed where the potentials put them, and those tagged 2 moved as one body. The undoped stacks' and crystalline oxides' values were calculated beforehand in the DFT code, with the same PAW files. A threshold shift is the vacuum step of a blank, which is the same stack with a layer of HfO₂, less this stack's.", "check_against_measurements": "This method missed its check: for six elements, differences between mean shifts were 0.32 V off, where 0.25 was allowed and predicting no change gives 0.44. That supports a large change's direction, and not its size. The other quantities are unchecked. No measured shift was compared for Mo.", "limits": "There is no silicon channel, gate metal or fixed charge, and the layer was put at the interface by hand. The potentials have no explicit long-range electrostatics. PET-MAD's energies favour large dipoles more than r²SCAN's do, so it probably exaggerates differences between layers. The slab's free faces can set its gap. The melt's height is fixed by an assumed volume for each oxide, which the added thickness mostly repeats.", "note": "This is one small glass. Its step scatters from glass to glass by 0.6 to 1.2 V, depending on the layer, so only the mean of many is a prediction. A state's shares are as the DFT code divides it among the atoms, and another division would give other shares.", "zero_of_the_shifts": "The blank only adds HfO₂ to HfO₂, which should shift nothing, yet its vacuum step lies 0.26 ± 0.05 V from that of the stack with no layer, for an unknown cause. So the zero of these shifts is unsure by about that much, and those from the blank were mostly more negative than the measured ones.", "threshold_shift_of_all_cells_V": {"mean": -0.332, "standard_error": 0.071, "cells": 123, "mean_from_the_stack_with_no_layer": -0.061}, "r2SCAN": {"vacuum_step_hafnia_less_silica_eV": -1.452, "slab_gap_eV": 2.386, "highest_filled_state_shares": {"O": 0.95, "Si": 0.0, "Hf": 0.05, "Ta": 0.0, "Mo": 0.0}, "lowest_empty_state_shares": {"O": 0.37, "Si": 0.0, "Hf": 0.05, "Ta": 0.01, "Mo": 0.58}, "threshold_shift_V": 0.063, "largest_force_left_eV_per_angstrom": 0.116, "dopants": {"Mo": {"effective_coordination_number": 4.16, "oxygen_bond_angstrom": 1.807, "share_of_its_oxygens_on_Si": 0.0, "share_of_its_oxygens_on_Hf": 0.6}, "Ta": {"effective_coordination_number": 4.84, "oxygen_bond_angstrom": 1.932, "share_of_its_oxygens_on_Si": 0.12, "share_of_its_oxygens_on_Hf": 0.5}}, "Si_O_Si_bridges": 46, "oxygens_on_one_Si": 4, "O_O_bonds": 0}, "structure_from_the_learned_potentials": {"cell_angstrom": [10.5, 10.5, 30.0], "elements": "O O O Si O O Si Si O O O O O O Si O O Si Si O O O Si O O Si Si Si Si O O O Si Si O O O O O O O O O Si O Si O O O O O O Si Si Si O Si O Si O Si O O Si O Si Si O O O O O O O Hf O O O Hf O O O Hf O O O O Hf Hf Hf O Hf Hf Hf O Hf Hf O Hf O Hf Hf O O O Hf Hf O O O O O Hf O O O Hf O O O Hf Hf O Hf O Hf Hf O O O O O O O O O Hf O O O O O O O Ta Ta Ta Ta O O O O O O O O O O O Ta O O O O O Mo O O Mo Ta O O O", "tags": "00101011101100111000011000001111010101111000110011001100011111110000110021212221121112122211212111211121221221111212221222212111111222112222121211111111111111111111111111111", "positions_angstrom": [[1.993, 1.491, 8.838], [4.124, 2.274, 7.441], [2.202, 9.131, 11.927], [9.264, 4.665, 5.917], [10.061, 9.055, 12.436], [5.684, 2.677, 5.41], [5.603, 0.048, 9.335], [3.546, 3.909, 11.175], [8.779, 9.918, 10.495], [8.797, 4.752, 7.472], [6.356, 6.643, 10.712], [0.942, 5.761, 9.66], [2.145, 7.383, 7.901], [10.11, 0.345, 8.594], [6.387, 5.05, 10.734], [6.166, 5.272, 14.147], [3.47, 3.643, 9.598], [0.971, 0.713, 7.831], [4.201, 2.12, 5.836], [4.209, 0.537, 5.473], [8.827, 8.846, 5.927], [8.083, 0.273, 12.997], [8.506, 0.233, 9.158], [0.707, 1.694, 6.548], [6.186, 9.282, 5.906], [2.077, 8.446, 6.669], [9.853, 7.606, 6.236], [4.667, 9.713, 6.294], [4.594, 1.443, 12.007], [4.69, 8.139, 12.148], [7.609, 4.405, 11.607], [6.65, 4.593, 9.184], [0.854, 7.152, 8.866], [8.99, 3.64, 11.207], [7.365, 2.613, 7.541], [8.414, 6.411, 15.947], [4.688, 10.034, 7.883], [4.732, 0.944, 10.42], [0.839, 6.85, 12.136], [0.681, 8.315, 10.005], [4.146, 0.138, 12.826], [10.065, 7.369, 7.863], [2.804, 2.816, 5.262], [7.881, 3.848, 8.458], [7.026, 0.972, 9.573], [8.826, 1.65, 13.416], [1.689, 9.894, 7.273], [1.978, 3.761, 7.539], [7.364, 8.482, 12.167], [5.005, 4.559, 11.386], [3.549, 8.567, 5.993], [7.71, 10.076, 7.93], [3.571, 9.122, 12.795], [0.977, 5.504, 11.275], [2.926, 2.761, 8.408], [8.186, 3.61, 5.244], [1.425, 3.113, 6.154], [5.88, 9.1, 10.012], [8.562, 9.549, 12.046], [5.729, 2.27, 12.877], [6.053, 8.111, 11.279], [10.233, 4.563, 11.594], [3.376, 2.519, 11.961], [0.812, 8.385, 11.631], [9.304, 6.249, 5.5], [7.235, 2.443, 5.918], [7.643, 9.903, 6.319], [7.726, 0.898, 5.628], [8.887, 3.285, 9.621], [2.39, 4.879, 11.684], [0.268, 4.088, 5.584], [0.856, 7.983, 5.685], [8.234, 4.75, 24.704], [9.31, 8.229, 21.096], [1.69, 2.997, 24.328], [9.794, 4.53, 17.37], [8.232, 1.251, 24.699], [0.219, 9.998, 22.942], [9.605, 8.248, 23.229], [1.193, 6.468, 16.081], [4.33, 10.078, 19.357], [0.217, 3.0, 22.94], [5.193, 8.156, 19.112], [4.006, 2.863, 19.093], [9.223, 6.482, 19.04], [2.942, 10.005, 22.744], [4.145, 8.132, 21.014], [1.691, 9.998, 24.33], [1.691, 6.497, 24.323], [6.942, 6.498, 24.331], [1.574, 1.222, 20.934], [2.684, 3.073, 20.681], [4.357, 8.25, 23.226], [2.724, 10.006, 20.627], [2.985, 8.25, 24.696], [7.924, 9.943, 20.687], [7.94, 6.408, 20.635], [6.8, 8.164, 20.397], [6.938, 2.998, 24.328], [10.127, 8.299, 17.409], [7.746, 3.029, 20.667], [0.046, 4.635, 19.39], [0.542, 1.249, 24.756], [5.152, 1.095, 17.595], [2.985, 4.748, 24.694], [9.605, 1.248, 23.228], [0.092, 1.222, 19.484], [5.794, 8.252, 24.756], [5.467, 2.997, 22.938], [1.187, 2.957, 19.184], [6.716, 2.711, 18.798], [2.658, 1.374, 16.459], [3.151, 9.828, 15.898], [2.944, 6.5, 22.74], [3.806, 6.562, 18.906], [5.47, 6.5, 22.942], [4.352, 1.248, 23.228], [0.544, 4.751, 24.754], [5.072, 10.371, 15.456], [8.193, 9.999, 22.745], [6.94, 9.998, 24.328], [9.603, 4.749, 23.229], [8.235, 8.248, 24.702], [8.186, 2.87, 17.324], [0.544, 8.246, 24.754], [2.766, 6.409, 20.653], [0.059, 8.368, 19.389], [9.254, 1.244, 21.12], [1.614, 8.175, 20.726], [4.082, 1.346, 21.065], [6.839, 4.8, 20.602], [8.192, 6.498, 22.746], [0.219, 6.498, 22.934], [5.793, 4.748, 24.753], [1.282, 10.054, 19.083], [9.332, 4.741, 21.077], [4.356, 4.748, 23.224], [5.791, 1.248, 24.754], [2.938, 2.994, 22.741], [2.984, 1.25, 24.704], [3.954, 4.738, 21.158], [8.189, 3.002, 22.744], [2.632, 4.383, 17.218], [5.471, 9.999, 22.935], [9.974, 0.092, 15.971], [9.96, 6.464, 16.944], [2.831, 6.439, 17.143], [6.685, 9.93, 16.262], [6.668, 1.059, 20.554], [4.494, 3.145, 15.218], [10.009, 1.389, 17.372], [8.508, 9.49, 15.595], [1.207, 6.38, 18.683], [9.131, 2.97, 19.22], [6.322, 8.05, 15.577], [3.199, 8.719, 14.298], [9.228, 10.022, 19.242], [1.484, 4.827, 20.825], [4.361, 6.064, 16.144], [6.218, 3.492, 14.398], [6.482, 9.373, 18.01], [1.11, 9.837, 15.735], [3.305, 8.359, 17.213], [9.28, 2.271, 12.001], [1.709, 3.413, 14.78], [5.172, 1.525, 19.226], [9.996, 1.215, 14.459], [6.903, 4.051, 16.263], [2.836, 3.081, 15.976], [6.388, 6.303, 16.123], [7.557, 1.193, 16.459], [6.294, 6.69, 17.938], [7.998, 2.787, 14.205]]}, "structure_after_r2SCAN": {"cell_angstrom": [10.5, 10.5, 30.0], "elements": "O O O Si O O Si Si O O O O O O Si O O Si Si O O O Si O O Si Si Si Si O O O Si Si O O O O O O O O O Si O Si O O O O O O Si Si Si O Si O Si O Si O O Si O Si Si O O O O O O O Hf O O O Hf O O O Hf O O O O Hf Hf Hf O Hf Hf Hf O Hf Hf O Hf O Hf Hf O O O Hf Hf O O O O O Hf O O O Hf O O O Hf Hf O Hf O Hf Hf O O O O O O O O O Hf O O O O O O O Ta Ta Ta Ta O O O O O O O O O O O Ta O O O O O Mo O O Mo Ta O O O", "tags": "00101011101100111000011000001111010101111000110011001100011111110000110021212221121112122211212111211121221221111212221222212111111222112222121211111111111111111111111111111", "positions_angstrom": [[1.993, 1.491, 8.838], [4.124, 2.274, 7.441], [2.082, 9.214, 11.875], [9.264, 4.665, 5.917], [9.957, 8.81, 12.422], [5.684, 2.677, 5.41], [5.647, -0.071, 9.311], [3.59, 3.752, 11.214], [8.791, 9.73, 10.42], [8.797, 4.752, 7.472], [6.346, 6.494, 10.731], [1.008, 5.746, 9.642], [2.145, 7.383, 7.901], [10.11, 0.345, 8.594], [6.404, 4.907, 10.789], [6.157, 4.613, 14.377], [3.525, 3.56, 9.626], [0.971, 0.713, 7.831], [4.201, 2.12, 5.836], [4.209, 0.537, 5.473], [8.827, 8.846, 5.927], [8.089, 0.142, 12.855], [8.523, 0.176, 9.165], [0.707, 1.694, 6.548], [6.186, 9.282, 5.906], [2.077, 8.446, 6.669], [9.853, 7.606, 6.236], [4.667, 9.713, 6.294], [4.595, 1.197, 12.023], [4.559, 8.076, 11.854], [7.647, 4.273, 11.635], [6.634, 4.506, 9.221], [0.854, 7.152, 8.866], [9.044, 3.558, 11.203], [7.365, 2.613, 7.541], [8.451, 5.464, 15.959], [4.688, 10.034, 7.883], [4.736, 0.666, 10.471], [1.002, 6.785, 12.099], [0.635, 8.282, 10.001], [4.108, -0.051, 12.925], [10.065, 7.369, 7.863], [2.804, 2.816, 5.262], [7.881, 3.848, 8.458], [7.042, 0.894, 9.629], [8.975, 1.397, 13.349], [1.689, 9.894, 7.273], [1.978, 3.761, 7.539], [7.244, 8.392, 12.124], [5.046, 4.389, 11.466], [3.549, 8.567, 5.993], [7.71, 10.076, 7.93], [3.481, 8.974, 12.662], [1.043, 5.427, 11.244], [2.926, 2.761, 8.408], [8.186, 3.61, 5.244], [1.425, 3.113, 6.154], [5.99, 8.929, 9.837], [8.506, 9.372, 11.958], [5.811, 1.928, 12.855], [6.008, 7.992, 11.149], [10.249, 4.545, 11.557], [3.445, 2.341, 11.968], [0.781, 8.308, 11.615], [9.304, 6.249, 5.5], [7.235, 2.443, 5.918], [7.643, 9.903, 6.319], [7.726, 0.898, 5.628], [8.906, 3.25, 9.606], [2.394, 4.693, 11.691], [0.268, 4.088, 5.584], [0.856, 7.983, 5.685], [8.182, 3.684, 24.695], [9.289, 7.201, 21.072], [1.637, 1.932, 24.319], [9.781, 3.49, 17.384], [8.179, 0.185, 24.69], [0.166, 8.933, 22.933], [9.552, 7.182, 23.22], [1.217, 5.32, 16.012], [4.29, 9.04, 19.299], [0.164, 1.934, 22.932], [5.295, 7.18, 19.256], [4.02, 1.72, 19.066], [9.307, 5.425, 19.072], [2.889, 8.939, 22.736], [4.128, 7.126, 21.05], [1.638, 8.932, 24.321], [1.638, 5.431, 24.314], [6.889, 5.432, 24.322], [1.542, 0.183, 20.936], [2.683, 2.014, 20.659], [4.304, 7.184, 23.217], [2.702, 8.962, 20.615], [2.932, 7.184, 24.687], [7.932, 8.904, 20.642], [7.923, 5.362, 20.599], [6.784, 7.127, 20.603], [6.885, 1.932, 24.319], [10.232, 7.182, 17.415], [7.738, 2.005, 20.682], [0.051, 3.59, 19.41], [0.489, 0.183, 24.747], [5.341, 0.014, 17.588], [2.932, 3.682, 24.685], [9.552, 0.182, 23.22], [0.094, 0.186, 19.468], [5.741, 7.186, 24.747], [5.414, 1.931, 22.929], [1.212, 1.918, 19.163], [6.728, 1.666, 18.839], [2.724, 0.385, 16.528], [3.013, 8.931, 15.832], [2.891, 5.434, 22.731], [3.817, 5.726, 18.901], [5.417, 5.434, 22.933], [4.299, 0.182, 23.219], [0.491, 3.685, 24.745], [5.037, 9.296, 15.55], [8.14, 8.933, 22.736], [6.887, 8.933, 24.319], [9.55, 3.683, 23.22], [8.182, 7.182, 24.693], [8.188, 1.989, 17.376], [0.491, 7.18, 24.746], [2.767, 5.359, 20.629], [0.053, 7.349, 19.375], [9.226, 0.174, 21.099], [1.604, 7.107, 20.694], [4.057, 0.26, 21.061], [6.824, 3.755, 20.609], [8.139, 5.433, 22.737], [0.166, 5.432, 22.925], [5.74, 3.682, 24.744], [1.302, 9.03, 19.078], [9.302, 3.69, 21.083], [4.303, 3.682, 23.215], [5.738, 0.182, 24.746], [2.885, 1.928, 22.732], [2.931, 0.184, 24.695], [3.943, 3.676, 21.113], [8.136, 1.936, 22.735], [2.733, 3.372, 17.221], [5.418, 8.934, 22.926], [9.876, -0.546, 15.749], [10.027, 5.404, 16.902], [2.814, 5.463, 17.171], [6.629, 9.137, 16.487], [6.62, 0.026, 20.604], [4.685, 2.161, 15.366], [9.969, 0.459, 17.341], [8.437, 8.769, 15.65], [1.298, 5.25, 18.65], [9.153, 1.946, 19.257], [6.394, 7.203, 16.007], [3.087, 8.253, 14.032], [9.273, 8.991, 19.218], [1.476, 3.779, 20.835], [4.48, 5.143, 16.341], [6.307, 2.837, 14.52], [6.665, 8.507, 18.31], [0.944, 9.057, 15.643], [2.984, 7.344, 16.981], [9.4, 2.192, 12.005], [1.952, 2.414, 14.739], [5.213, 0.43, 19.251], [10.078, 0.727, 14.338], [6.911, 3.289, 16.463], [2.991, 2.082, 16.011], [6.449, 5.414, 16.381], [7.519, 0.453, 16.328], [6.466, 5.688, 18.257], [8.158, 2.418, 14.289]]}, "run_times": ["melt and quench of 2 cells with the learned potential PET-MAD, 64 runs (173 atoms): 2,261 to 5,002 s each on 4 vCPUs (AMD EPYC, Intel Xeon).", "r²SCAN relaxation, 128 runs (173 atoms): 143 to 1,154 s each on 16 vCPUs (AMD EPYC, Intel Xeon).", "HSE06 single point, 4 runs (173 atoms): 465 to 1,065 s each on 16 vCPUs (AMD EPYC, Intel Xeon)."]}